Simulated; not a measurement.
{"formula": "C8H13NO2", "space_group": "P2_1", "property": "effective masses", "method": {"name": "r²SCAN+rVV10 without spin–orbit coupling or phonons, as the bare bands' conductivity masses, averaged over each edge's carriers at 300 K", "program": "The DFT code and BoltzTraP2 26.3.1"}, "notes": ["A carrier's mass is the harmonic mean over directions.", "The distance to the next band is the least at one k-point, among the states within 0.1 eV of the edge.", "A density-of-states mass gives the effective density of states at 300 K, and can lie under the conductivity mass where a band isn't parabolic.", "Values are capped at 50 mₑ. A heavier mass is only rough, and the interpolation's noise can make it far too light.", "Coordinates of k are in the reciprocal axes of the conventional cell.", "The remaining notes are on the crystal's structure and ground state.", "In a crystal of molecules, the gap in r²SCAN+rVV10 was typically 35 to 45% narrower than by G₀W₀ in our tests."], "values": {"electron_mass_mₑ": 5.5, "electron_masses_by_direction_mₑ": {"along a": 2.9, "along b": 6.3, "normal to the ab plane": 20}, "electron_density_of_states_mass_mₑ": 4.7, "effective_density_of_conduction_states_at_300_K_per_cm3": 2.6e+20, "conduction_bottom_at": "zone-boundary point k = (0.5, 0, 0)", "distance_to_the_next_conduction_band_eV": 0.0, "hole_mass_mₑ": 11, "hole_masses_by_direction_mₑ": {"along b": 6.1, "at 5° from a": 10, "at 5° from the normal to the ab plane": "over 50"}, "hole_density_of_states_mass_mₑ": 8.2, "effective_density_of_valence_states_at_300_K_per_cm3": 5.8e+20, "valence_top_at": "Γ", "distance_to_the_next_valence_band_eV": 0.01}, "structure": {"cell": {"a": 4.893, "b": 7.696, "c": 10.579, "beta": 97.34}, "sites": [["C", "2a", 0.0266, 0, 0.0043], ["C", "2a", 0.0744, 0.0476, 0.145], ["C", "2a", 0.1273, 0.2787, 0.4369], ["C", "2a", 0.2465, 0.4184, 0.3603], ["C", "2a", 0.373, 0.0194, 0.2042], ["C", "2a", 0.4311, 0.828, 0.2342], ["C", "2a", 0.4451, 0.1311, 0.3242], ["C", "2a", 0.4556, 0.3243, 0.2928], ["H", "2a", 0.0581, 0.4689, 0.8019], ["H", "2a", 0.0119, 0.1825, 0.1572], ["H", "2a", 0.1066, 0.8709, -0.0123], ["H", "2a", 0.0837, 0.4745, 0.2916], ["H", "2a", 0.1926, 0.5006, 0.0326], ["H", "2a", 0.1322, 0.091, 0.9476], ["H", "2a", 0.1761, 0.0114, 0.4507], ["H", "2a", 0.2966, 0.7816, 0.3018], ["H", "2a", 0.336, 0.526, 0.4189], ["H", "2a", 0.3503, 0.593, 0.6293], ["H", "2a", 0.3556, 0.3058, 0.7241], ["H", "2a", 0.3928, 0.7479, 0.1486], ["H", "2a", 0.4897, 0.5658, 0.8628], ["O", "2a", 0.052, 0.7994, 0.4919], ["O", "2a", 0.3934, 0.8868, 0.7768], ["N", "2a", 0.2437, 0.1255, 0.4144]], "relaxed_in": "r²SCAN+rVV10", "starting_structure": "a measured one from the Crystallography Open Database"}, "ground_state": {"method": "r²SCAN+rVV10", "program": "dft", "energy_above_hull_meV_per_atom": 119, "magnetic_order": "none"}, "notes_on_the_results": {"notes": ["Holes, whose edge lies at Γ: 6.07 mₑ along b, 10.4 at 5° from a and 130 at 5° from the normal to the ab plane, with a harmonic mean of 11.2. Their density-of-states mass, with all bands and valleys, is 8.16 mₑ. At the edge's own wavevector, the next band lies 0.11 eV lower. Among the states within 0.1 eV of the edge, that vertical distance falls to about 0.01 eV.", "The remaining notes are on the crystal's structure and ground state.", "Its volume ends 8% smaller than in the measured structure from which it began. The calculation leaves out thermal and zero-point expansion."], "on_the_method": {"known_error": "We have no test on crystals of molecules or on bands as narrow as its electrons' and holes', whose masses depend strongly on the functional, and whose real carriers often hop as small polarons."}}, "run_times": {"this_property": ["r²SCAN+rVV10 single point with band energies, 4 runs (48 atoms, 30 k-points): from 16 s (bands at 48 k-points) to 52 s (bands at 320 k-points) on 16 vCPUs, summing to 2.5 min.", "BoltzTraP2, band interpolation and Boltzmann transport (48 atoms, 5 bands, 262 irreducible k-points): 4 s on 4 vCPUs (Intel Xeon).", "Together these used 39 vCPU-minutes."]}}